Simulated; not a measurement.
{"formula": "Rb6AsP", "space_group": "P-6m2", "property": "refractive index and optical absorption", "method": {"name": "r²SCAN+rVV10 by independent particles, moved to HSE06's gap, without excitons, local fields, phonons or spin–orbit coupling", "program": "dft", "known_error": "In our tests on 54 crystals with direct gaps over 1.2 eV, it missed the refractive index measured below the gap by 3% on average, while Abbe numbers were about a quarter too high, and absorption near the edge was often only half the measured."}, "caution": "The crystal's structure or ground state is in some doubt; see the notes after the results.", "values": {"refractive_index_at_long_wavelengths": 2.6, "electronic_permittivity": 6.78, "refractive_index_at_589_nm": 2.18, "refractive_index_at_589_nm_by_polarisation": {"across c": 1.74, "along c": 2.89}, "birefringence_at_long_wavelengths": 0.213, "birefringence_at_589_nm": 1.148, "abbe_number": null, "onset_of_direct_absorption_at_1_per_μm_eV": 0.67, "onset_above_band_gap_eV": 0.23, "onset_of_direct_absorption_at_10_per_μm_eV": 1.72, "direct_absorption_at_589_nm_per_μm": 19, "efficiency_of_an_ideal_solar_cell_0.5_μm_thick_by_direct_absorption_percent": 10.2}, "structure": {"cell": {"a": 5.966, "c": 10.526}, "sites": [["Rb", "1a", 0, 0, 0], ["Rb", "1b", 0, 0, 0.5], ["Rb", "2h", "1/3", "2/3", 0.3337], ["Rb", "2i", "2/3", "1/3", 0.1706], ["As", "1c", "1/3", "2/3", 0], ["P", "1f", "2/3", "1/3", 0.5]], "relaxed_in": "r²SCAN+rVV10", "starting_structure": "a guess, made by putting other elements into another crystal's structure, and relaxing or resizing it with learned potentials"}, "ground_state": {"method": "r²SCAN+rVV10", "program": "dft", "energy_above_hull_meV_per_atom": 2, "magnetic_order": "none"}, "notes_on_the_results": {"notes": ["Every transition is moved up by 0.26 eV, which makes the least direct gap 0.62 eV, as in HSE06. The band gap in HSE06 is 0.44 eV, and without phonons nothing is absorbed between the two.", "The transition across r²SCAN+rVV10's least direct gap, at Γ, is allowed: its Kane energy 2|p|²/m is 1.04 eV, as a mean over polarisations (0.00 across c and 3.1 along c).", "Some polarisation reaches 1 per μm at 0.62 eV, and at 0.91 eV all of them do, a spread of 0.29 eV. By axis, it is first reached at 0.91 eV across c and 0.62 eV along c.", "Up to 8 eV, the mean ε₂, smoothed by 0.1 eV, has peaks of 6.4 at 1.9 eV, 5.3 at 2.8 eV, 6.3 at 3.9 eV and 2.4 at 6.9 eV.", "Light of 589 nm lies above the direct gap, so the index there is the real part of a complex one, which we haven't tested and which can change fast with the wavelength. The mean index doesn't rise from 656 nm to 486, where it is 3.07 and 2.55, so it has no Abbe number.", "Sunlight (AM1.5G) offers 66.8 mA/cm² above the band gap of 0.44 eV, of which a film 500 nm thick on a mirror, with no reflection at its front, absorbs 58.9 by direct transitions. With only the radiative loss of a perfect absorber with that gap, a film's efficiency would be 10.2%.", "The onsets share the error of HSE06's gap. In our tests on 27 semiconductors to which it gave under 1 eV, HSE06 missed the measured gap by 0.2 eV on average.", "The remaining notes are on the crystal's structure and ground state.", "In r²SCAN+rVV10, a gap as narrow as this crystal's is often half the real one, or less."]}, "run_times": {"this_property": ["HSE06 single point with band energies, 2 runs (8 atoms, 75 k-points): 20 s (bands at 5 k-points) and 50 s (bands at 3 k-points) on 16 vCPUs.", "r²SCAN+rVV10 single point with independent-particle optics (8 atoms, 144 k-points, 92 bands, k·p interpolation between the k-points): 67 s on 4 vCPUs (Intel Xeon).", "r²SCAN+rVV10 single point with independent-particle optics (8 atoms, 144 k-points, 1 k-point for the optics, 12 empty bands): 61 s on 4 vCPUs (Intel Xeon).", "Together these used 27 vCPU-minutes."]}}